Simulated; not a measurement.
{"formula": "BaMgZnBi2", "space_group": "P3m1", "property": "relaxed structure and formation energy", "method": {"name": "r²SCAN+rVV10", "program": "our DFT code"}, "notes": ["A learned potential took the relaxation's first steps, and DFT finished it. No distortion of lower symmetry was looked for, except any that an order of spins or orbitals brings, so the crystal may be unstable against one.", "The hull is built from a list of measured and predicted phases of these elements, in the same method. Most of those were relaxed by a learned potential and then loosely by DFT, which in a few left the potential's cell as it was.", "Without spin–orbit coupling, which lowers free atoms of Tl, Pb, Bi and Po, the cohesive energy is too high.", "A label such as Bi1 counts that element's sites, in the structure's order.", "The formation energy is relative to bcc Ba, hcp Mg, hcp Zn and rhombohedral Bi.", "Our list of phases has no other structure of this formula, so none was compared."], "caution": "Some of these results are doubtful; see the notes after them.", "values": {"formation_energy_eV_per_atom": -0.611, "energy_above_hull_meV_per_atom": 51, "cohesive_energy_eV_per_atom": 2.77, "band_gap_eV": 0.0, "states_at_fermi_level_per_eV_per_atom": 0.005, "unenhanced_sommerfeld_coefficient_mJ_per_K2_per_mol_of_atoms": 0.012, "density_g_per_cm3": 6.68, "volume_Å3_per_atom": 32.07, "magnetic_order": "none", "formation_energy_with_spin_orbit_eV_per_atom": -0.593, "band_gap_with_spin_orbit_eV": 0.0, "states_at_fermi_level_with_spin_orbit_per_eV_per_atom": 0.019, "dimensions_of_bonding": 3, "is_polar": true, "nearest_neighbours_Å": {"Mg–Bi": 2.87, "Zn–Bi": 2.88, "Ba–Bi": 3.51}, "neighbours": {"Ba": "6 Bi (3 at 3.51 and 3 at 3.54 Å) [octahedron, angles 85 to 95°]", "Mg": "4 Bi (1 at 2.87 and 3 at 2.89 Å) and 3 Zn at 3.39 Å", "Zn": "4 Bi (1 at 2.88 and 3 at 2.89 Å) and 3 Mg at 3.39 Å", "Bi1": "1 Mg at 2.87 Å, 3 Zn at 2.89 Å and 3 Ba at 3.51 Å", "Bi2": "1 Zn at 2.88 Å, 3 Mg at 2.89 Å and 3 Ba at 3.54 Å"}, "lowest_mixture_of_other_formulas": [{"formula": "BaMgBi2", "space_group": "Imm2", "share_of_atoms": 0.677, "formation_energy_eV_per_atom": -0.819, "structure_is_from": "our own calculations"}, {"formula": "BaZn13", "space_group": "Fm-3c", "share_of_atoms": 0.215, "formation_energy_eV_per_atom": -0.219, "structure_is_from": "the Materials Project"}, {"formula": "BaMg2Bi2", "space_group": "P-3m1", "share_of_atoms": 0.077, "formation_energy_eV_per_atom": -0.792, "structure_is_from": "the Materials Project"}, {"formula": "Bi", "share_of_atoms": 0.031}], "energy_above_that_mixture_meV_per_atom": 51}, "structure": {"cell": {"a": 4.757, "c": 8.184}, "sites": [["Ba", "1a", 0, 0, 0], ["Mg", "1b", "1/3", "2/3", 0.3815], ["Zn", "1c", "2/3", "1/3", 0.6245], ["Bi", "1b", "1/3", "2/3", 0.7328], ["Bi", "1c", "2/3", "1/3", 0.2722]], "relaxed_in": "r²SCAN+rVV10", "before_relaxation": {"source": "a calculated one from the Open Quantum Materials Database", "space_group": "P3m1", "cell": {"a": 4.84, "c": 8.272}, "sites": [["Ba", "1a", 0, 0, 0], ["Mg", "1b", "1/3", "2/3", 0.3791], ["Zn", "1c", "2/3", "1/3", 0.6262], ["Bi", "1b", "1/3", "2/3", 0.7321], ["Bi", "1c", "2/3", "1/3", 0.2712]]}}, "notes_on_the_results": {"notes": ["The values with spin–orbit coupling rest on a further run, with no atom moved. All the others leave it out. In our tests on six compounds, our DFT code and VASP differed by 0.01 eV per atom on average in the coupling's effect on the formation energy. The coupling's change in the states at the Fermi level is only rough, above all near a band's edge, since its tetrahedra aren't corrected for the bands' curvature. The states vary steeply with energy near the Fermi level, so their average can be far from the density at that level itself.", "The states at the Fermi level are averaged over about 0.1 eV. The mesh of k-points doesn't resolve so few, so they and the Sommerfeld coefficient are only rough.", "No moments survive from a start with parallel spins.", "Any gap is under 0.05 eV, as the valence and conduction bands touch or nearly do.", "With spin–orbit coupling it has no gap, as the valence and conduction bands overlap by at least 0.21 eV. Without it there is none, as they touch.", "Its bands, in r²SCAN+rVV10, touch or overlap only slightly, and that functional can close a real gap."], "on_the_method": {"known_error": "On compounds with a large volume per atom in our tests, it missed measured formation enthalpies by 0.06 eV per atom and volumes by 1.7% on average. Its competing phases and elements may have used any of our builds. Put on one zero, their energies agreed within 0.13 meV per atom in nine of ten, but about one magnetic run in fifty ended in another state."}}, "run_times": {"relaxation_and_ground_state": ["The learned potential PET-MAD, first guess at the structure, which DFT may not use (5 atoms): 12 s on 4 vCPUs (AMD EPYC).", "Our DFT code, r²SCAN+rVV10 single point, 4 runs (5 atoms): from 9 s (75 k-points, spin-polarised) to 15 s (243 k-points, spin-polarised, light settings) on 4 vCPUs (AMD EPYC), summing to 48 s.", "Our DFT code, r²SCAN+rVV10 relaxation (5 atoms, 288 k-points, 6 steps): 9 s on 16 vCPUs (AMD EPYC).", "Our DFT code, r²SCAN+rVV10 single point with band energies, 2 runs (5 atoms, 320 k-points): 8 s (bands at 161 k-points) and 15 s (bands at 627 k-points) on 16 vCPUs (AMD EPYC).", "Our DFT code, r²SCAN+rVV10 single point with band energies (5 atoms, 320 k-points, bands at 4 k-points): 8 s on 4 vCPUs (AMD EPYC).", "Our DFT code, r²SCAN+rVV10 single point with density of states (5 atoms, 144 k-points, 1,152-point k-mesh for the density of states): 20 s on 4 vCPUs (AMD EPYC).", "Our DFT code, r²SCAN+rVV10+SOC single point with density of states (5 atoms, 144 k-points, 1,152-point k-mesh for the density of states): 17 s on 16 vCPUs (AMD EPYC).", "Our DFT code, r²SCAN+rVV10+SOC single point with band energies (5 atoms, 144 k-points, bands at 10 k-points): 7 s on 16 vCPUs (AMD EPYC).", "Together these used 21 vCPU-minutes."]}}